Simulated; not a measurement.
{"step": "CH3C(CH)OH* → CH2C(CH)OH* + H*", "face": "Cu(111)", "about": "Part of a network of reactions for the thermal atomic layer deposition of Cu on itself. The slab was cut from the crystal at rev-vdW-DF2's lattice (a = 3.608 Å), and is 6.2 Å thick, with its lowest 50% of atoms held. In rev-vdW-DF2's tests of this slab with Cl, CO and an adatom, a finer k-mesh than the energies' moved an energy of adsorption by up to 0.02 eV (1.4%), a wider cell (where the site was the same) by 0.03 eV (2.2%), and more held layers by 0.04 eV (3.0%), where the percentages are of those energies' mean size.", "method": "Plane-wave PAW DFT in our DFT code. rev-vdW-DF2 made the structures and vibrations, from starts that learned potentials proposed, and r²SCAN+rVV10, optB88-vdW and RPBE are single points on those structures. optB88-vdW is close kin to rev-vdW-DF2, so their agreement shows little, and RPBE has no dispersion, so it binds large fragments too weakly. A star marks what is adsorbed. Each fragment is alone in its cell on a clean face, where a film that grows is crowded and rough. Energies are electronic, with no zero-point energy unless they say so. The slab is Cu64, with its lowest 32 atoms held, in a cell of 0.90 nm² by 25 Å, with a dipole correction. Its k-mesh is 2×2 shifted for structures and 4×4 shifted for energies, which are extrapolated from a Gaussian smearing of 0.2 eV. Each energy had a search for lower electronic states. rev-vdW-DF2's also tested for a magnet, and the other methods have spin only where it found one. Wavenumbers are with the slab held still, so by the reduced mass the stretch of a bond to one of its atoms is too low, by up to about half where that atom is much the lighter. Reactants and products are each at their lowest found, and apart, from runs that aren't among those timed here. Atoms count as bonded within 1.22 times the sum of their covalent radii plus 0.1 Å, and hollows of different stacking aren't told apart.", "search": "The learned potential PET-MAD began 18 scans and 40 guesses with the bonds half made, and refined the lowest, which it also tried at 24 other places. Another learned potential climbed from 32 copies of the lowest tops. DFT tried 2 of the lowest paths, and a lower one may exist. Moves between sites and conformers are taken to be faster than the step. One calculator jumped between all these structures, which is the likely cause of any warning on its trajectory's energy.", "known_errors": ["Against 15 barriers of small molecules on Ru, Rh, Ir and NiAl, derived from measurements (three are those of functionals that match molecular beams, one of them RPBE), the mean absolute error was 0.41 eV (46% of the mean size) in rev-vdW-DF2, 0.50 (55%) in r²SCAN+rVV10, 0.35 (39%) in optB88-vdW and 0.16 (18%) in RPBE. On average rev-vdW-DF2 put the 7 from the gas 0.56 eV (77%) too low, the 5 splittings on the surface 0.29 eV (31%) too low and the 3 recombinations 0.28 eV (22%) too high. In rev-vdW-DF2, 29 differences between them of over 0.2 eV (0.87 on average) were 58% off, and 86% had the right sign. So rev-vdW-DF2 missed our pass mark (0.2 eV and 25%, with differences under 50% off and 85% right in sign). RPBE met it. Trends between faces are barely tested. No measured case had a halogen, a precursor or a large ligand, or was on Mo or a silicide.", "A random 162 steps were searched again on PET-MAD alone, about three times as hard and from another seed. In rev-vdW-DF2 its top was over 0.1 eV lower (about 14% of a typical barrier) in 24, and that much higher in 11. Only 10 of the lower ones were converged saddles that lead to the products, and those were at most 0.5 eV lower.", "As a test of the program alone, VASP made r²SCAN+rVV10 single points on the same structures for 1099 steps of smaller fragments without spin. Its barriers differed from our DFT code's by a mean 0.004 eV (0.6% of their mean size), and by at most 0.03."], "outcome": "The top is a saddle that was converged on DFT's forces, with a negative curvature along its mode. DFT relaxations from its two sides gave the structures before and after it. Those could stop at 0.05 eV/Å, so either may be a shelf and no true minimum.", "top_above_the_reactants_eV": {"rev-vdW-DF2": 1.33, "r²SCAN+rVV10": 1.25, "optB88-vdW": 1.42, "RPBE": 1.65, "range": "0.40 eV, 28% of their mean size (0.17 eV without RPBE)"}, "reaction_energy_eV": {"rev-vdW-DF2": 0.63, "r²SCAN+rVV10": 0.38, "optB88-vdW": 0.73, "RPBE": 1.0, "range": "0.62 eV, 91% of their mean size (0.35 eV without RPBE)", "signs": "agree"}, "rates": {"about": "By transition-state theory, at kT/h over the highest in free energy of the top and the two sides, with no tunnelling, diffusion or count of equivalent paths. Where two fragments meet, a constant is per site, and is to be multiplied by both coverages. The adsorbate's atoms vibrate harmonically on a rigid slab, with imaginary modes and those under 50 cm⁻¹ raised to that, which understates the entropy of what is loosely bound.", "°C": [200, 300, 400], "forward": {"rev-vdW-DF2_zero_point_change_to_the_top_eV": -0.18, "rev-vdW-DF2_prefactor_over_the_top_at_300_°C_per_s": "1.0e+12", "log10_rate_constant_per_s": {"rev-vdW-DF2": [-0.3, 1.9, 3.4], "r²SCAN+rVV10": [0.6, 2.6, 4.1], "optB88-vdW": [-1.2, 1.2, 2.8], "RPBE": [-3.7, -0.9, 1.1], "range": [4.3, 3.5, 3.0], "range_without_RPBE": [1.8, 1.4, 1.3]}}, "backward": {"rev-vdW-DF2_zero_point_change_to_the_top_eV": -0.04, "rev-vdW-DF2_prefactor_over_the_top_at_300_°C_per_s": "1.4e+13", "log10_rate_constant_per_s": {"rev-vdW-DF2": [6.0, 7.3, 8.2], "r²SCAN+rVV10": [4.2, 5.8, 7.0], "optB88-vdW": [6.2, 7.5, 8.4], "RPBE": [6.5, 7.8, 8.6], "range": [2.3, 2.0, 1.6], "range_without_RPBE": [2.0, 1.7, 1.4]}}}, "in_rev-vdW-DF2": {"apart": {"CH3C(CH)OH*": "C to 3 Cu", "CH2C(CH)OH*": "C to 3 Cu; C to 1 Cu (×2)", "H*": "H to 3 Cu"}, "along_the_path": {"before": {"eV_against_the_top_on_the_structures_mesh": -1.16, "parting_C4–H7_Å": 1.1, "bonded": "C to 3 Cu"}, "top": {"eV_against_the_top_on_the_structures_mesh": 0.0, "parting_C4–H7_Å": 1.72, "bonded": "C to 3 Cu; C to 1 Cu; H to 1 Cu"}, "after": {"eV_against_the_top_on_the_structures_mesh": -0.52, "parting_C4–H7_Å": 3.19, "bonded": "C to 3 Cu; C to 1 Cu; C to 2 Cu; H to 3 Cu"}}, "at_the_top": {"bonds_to_the_slab_Å": {"C1–Cu(s)": [1.98, 2.12, 2.33], "C4–Cu(s)": [2.27], "H7–Cu(s)": [1.67]}, "own_bonds_Å": {"C1–H2": 1.11, "C1–C3": 1.41, "C3–C4": 1.44, "C4–H5": 1.09, "C4–H6": 1.09, "C3–O8": 1.37, "O8–H9": 0.98}, "bader_charge_e": -0.53, "bader_charges_e": {"C1": -0.4, "H2": 0.01, "C3": 0.49, "C4": -0.13, "H5": 0.06, "H6": 0.06, "H7": -0.11, "O8": -1.06, "H9": 0.56}, "work_function_eV": {"clean": 5.02, "with_it": 4.55}, "d_band_centre_of_the_bonded_atoms_when_clean_eV": -2.44, "largest_move_of_a_slab_atom_Å": 0.12, "wavenumbers_cm-1": "957i 54 86 151 206 218 312 438 467 490 553 612 646 738 887 958 999 1110 1160 1263 1302 1376 1419 2860 3005 3085 3611", "structure_Å": "C1 0.00 0.00 1.57; H2 0.84 0.52 2.08; C3 -1.18 0.08 2.34; C4 -2.28 -0.86 2.27; H5 -3.08 -0.67 2.99; H6 -2.00 -1.92 2.23; H7 -3.49 -0.55 1.09; O8 -1.36 1.03 3.30; H9 -0.69 1.74 3.18; Cu(s) 0.19 -1.32 0.11; Cu(s) -1.09 0.98 0.05; Cu(s) 1.44 0.94 0.01; Cu(s) -2.44 -1.31 0.05"}}, "run_times": ["a search for a fragment's poses with the learned potential PET-MAD (73 atoms): 648 s on 16 vCPUs (Intel Xeon).", "a search for a step's saddles with the learned potential PET-MAD (73 atoms): 551 s on 16 vCPUs (AMD EPYC).", "rev-vdW-DF2 search for a saddle and its ends in our DFT code, with the learned potential PET-MAD choosing the steps (73 atoms): 675 s on 16 vCPUs (AMD EPYC).", "rev-vdW-DF2 relaxation of a slab in our DFT code (64 atoms): 33 s on 16 vCPUs (AMD EPYC).", "rev-vdW-DF2 single point on a slab in our DFT code, with a search for lower electronic states, 3 runs (64 to 73 atoms): 22 to 385 s each on 16 vCPUs (AMD EPYC).", "r²SCAN+rVV10 single point on a slab in our DFT code, with a search for lower electronic states, 2 runs (64 to 73 atoms): 210 to 281 s each on 16 vCPUs (AMD EPYC).", "optB88-vdW single point on a slab in our DFT code, with a search for lower electronic states, 2 runs (64 to 73 atoms): 73 to 102 s each on 16 vCPUs (Intel Xeon).", "RPBE single point on a slab in our DFT code, with a search for lower electronic states, 2 runs (64 to 73 atoms): 44 to 50 s each on 16 vCPUs (AMD EPYC).", "searches for saddles and their ends with a learned potential, and not DFT (73 atoms): 22 s on one shared H100.", "rev-vdW-DF2 force constants of an adsorbate by finite differences in our DFT code, 2 runs (73 atoms): 351 to 833 s each on 16 vCPUs (AMD EPYC, Intel Xeon)."]}